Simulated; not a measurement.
{"formula": "La14ZnIn", "space_group": "P4/mmm", "property": "Bader charges", "method": {"name": "r²SCAN, with Bader's analysis of the density", "program": "our DFT code", "known_error": "In our tests on over 100 crystals, our DFT code's and VASP's mean charges of an element differed by 0.01 e in the median, and by about 0.3 e at most, in perchlorates, where our DFT code's match a calculation with all the electrons."}, "notes": ["Sites are numbered by element in the order of the structure's list, and are given only where an element's atoms differ by 0.05 e or more.", "A Bader charge is not an oxidation state: in a salt it's usually smaller, and in an alloy it also counts how the atoms share the space.", "Our own script averages the atoms' charges, and gives any maximum of the density on a bond between two like atoms of a non-metal or metalloid to those atoms."], "caution": "Some of these results are doubtful; see the notes after them.", "structure": {"cell": {"a": 7.323, "c": 10.323}, "sites": [["La", "1a", 0, 0, 0], ["La", "1c", 0.5, 0.5, 0], ["La", "2e", 0, 0.5, 0.5], ["La", "2f", 0, 0.5, 0], ["La", "8r", 0.2463, 0.2463, 0.2598], ["Zn", "1b", 0, 0, 0.5], ["In", "1d", 0.5, 0.5, 0.5]], "relaxed_in": "r²SCAN", "starting_structure": "a calculated one from the Alexandria database"}, "values": {"mean_charges_e": null}, "ground_state": {"method": "r²SCAN", "program": "our DFT code", "energy_above_hull_meV_per_atom": 46, "magnetic_order": "antiferromagnetic"}, "notes_on_the_results": {"notes": ["A run for this analysis departs from the ground state's: a moment differs by 0.39 μB. So one of the two isn't converged, or they are in different states. For that reason its figures, which follow, don't count as the crystal's values.", "Bader charges, in e, as each element's mean: La +0.22, Zn −1.35 and In −1.68.", "Where an element's atoms differ, their charges by site are: La1 −0.23, La2 −0.08, La3 +0.39, La4 +0.06 and La5 +0.31.", "The atoms' regions have mean volumes, in Å³, of: La 34.1, Zn 34.3 and In 42.0.", "The remaining notes are on the crystal's structure and ground state.", "Only some starts reach its moments, and DFT often gives such a metal moments that the real one lacks, so this one's may not be real.", "Against the structure on which the magnetic orders were first compared, the lowest one's relaxation strains the crystal by up to 2.2%."]}, "run_times": {"this_property": ["Our DFT code, r²SCAN single point with Bader charges, 2 runs (32 atoms, 196 k-points, spin-polarised): 9.3 to 27 min each on 16 vCPUs (Intel Xeon)."]}}